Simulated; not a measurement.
{"formula": "LuNiH4", "space_group": "Cmcm", "property": "optical response and colour of a metal", "method": {"name": "r²SCAN", "program": "dft", "known_error": "In our tests on 21 metals, its reflectance near 633 nm missed the measured one by 4 percentage points in the median, but by 19 to 28 in copper, TiN and AuAl₂, and in an earlier test by 38 in VN."}, "notes": ["The spectrum is that of independent particles, without local fields or spin–orbit coupling. The free electrons' damping isn't calculated, but taken as 0.1 eV. The transitions between bands are smeared by 0.1 eV, and their lifetimes, which would smooth peaks and dips, are left out.", "A reflectance is a flat surface's at normal incidence, and the colour is that of its mirror reflection in daylight. They and ε are means over polarisations. The film is free-standing and has that mean ε, and the sunlight is AM1.5G. The sphere is far smaller than the wavelength, and a value for a range is a mean over photon energy. The dip is the lowest clear local minimum from 390 to 750 nm, and its place is only rough.", "The lowest plasmon is taken as the first energy at which ε₁ rises through zero with an ε₂ under 2, or under 5 if that zero is sharp. The strongest peak of energy loss can lie far higher. Over 8 eV ε₁ often grazes zero, so the plasmon can be many eV wide, and another zero could have counted. Its energy hasn't been tested against measurement."], "values": {"unscreened_plasma_energy_of_free_electrons_eV": 4.12, "least_unscreened_plasma_energy_over_polarisations_eV": 3.15, "polarisation_of_plasmon_and_onset": "along a", "lowest_plasmon_eV": 17.71, "interband_onset_eV": null, "reflectance_percent": {"450 nm": 30, "550 nm": 28, "633 nm": 27, "650 nm": 29}, "permittivity_at_633_nm": {"ε1": 1.8, "ε2": 5.4}, "dip_in_reflectance": {"wavelength_nm": 610, "reflectance_percent": 26}, "interband_ε2": {"0.5 eV": 8.3, "0.75 eV": 13, "1 eV": 12, "1.25 eV": 10, "1.5 eV": 9.6, "2 eV": 5.2, "3 eV": 6.4, "5 eV": 4.8}, "colour_CIELAB": {"L*": 59, "a*": 0, "b*": -3, "C*": 3}, "sunlight_absorbed_by_an_opaque_piece_percent": 57, "daylight_through_a_10_nm_film_percent": 55, "width_of_hyperbolic_range_eV": 0.0, "absorption_of_a_small_sphere_in_water_um2_per_um3": {"400 to 700 nm": 21, "700 to 1350 nm": 14}, "mean_interband_ε2_from_800_to_2500_nm": 11}, "structure": {"cell": {"a": 3.527, "b": 11.294, "c": 4.615}, "sites": [["Lu", "4c", 0, 0.3658, 0.25], ["Ni", "4c", 0, 0.0961, 0.25], ["H", "4a", 0, 0, 0], ["H", "4c", 0, 0.5855, 0.25], ["H", "8f", 0, 0.1935, 0.506]], "relaxed_in": "r²SCAN", "starting_structure": "a calculated one from the Alexandria database"}, "ground_state": {"method": "r²SCAN", "program": "dft", "energy_above_hull_meV_per_atom": 0, "magnetic_order": "none"}, "notes_on_the_results": {"notes": ["The free electrons' plasma energy is 4.12 eV (5.0 along a, 3.2 along b and 4.0 along c). The plasmon is given for light polarised along a, where the crystal conducts best. That polarisation's ε₁ first rises through zero at 1.86 eV, but with an ε₂ of 4.8 that is too damped to count as a plasmon. With such a loss a zero counts only if its width is under a fifth of its energy, and this one's width is 0.60 eV. The lowest zero that is sharp, or has little loss, is the plasmon at 17.71 eV.", "Up to 8 eV, the mean ε₂ of the transitions between bands has local peaks of 12 at 0.8 eV and 7.0 at 2.8 eV. For light polarised along a, the ε₂ of the transitions between bands is already over 1 at 0.3 eV, the lowest energy that is looked at, so no onset is given. A clear window, in which it stays under 1 just above the plasmon, is looked for only where the plasmon lies under 5 eV.", "At 633 nm, depending on the polarisation, it reflects 26% along a, 31% along b and 25% along c, a contrast of 6 points.", "Between 0.5 and 5 eV, a small sphere of it in water absorbs with its most prominent peak at 1.76 eV, where its cross-section for each volume is 28 μm² per μm³ and ε is −2.5 + 5.1i for the polarisation that absorbs most. By 5 eV that cross-section has risen further, to 38. The sphere's plasmon needs ε₁ near −3.5 and a small ε₂.", "From 1.03 eV to 1.91 eV, ε₁ is negative for one polarisation and positive for another. But to count as hyperbolic it has to be larger in size than ε₂ in both, and no such range is 0.05 eV wide. Within that stretch it comes nearest at 1.80 eV, where ε is −0.98 + 4.9i along a, 2.9 + 7.8i along b and −1.8 + 4.7i along c.", "The remaining notes are on the crystal's structure and ground state.", "The crystal's relaxation began in space group P2_1/m with 12 atoms in the primitive cell, and ended within 0.03 Å of the higher symmetry of space group Cmcm."]}, "run_times": {"this_property": ["r²SCAN single point with independent-particle optics (12 atoms, 648 k-points, 324-point k-mesh for the optics, 103 bands, k·p interpolation between the k-points): 40 s on 16 vCPUs (Intel Xeon)."]}}